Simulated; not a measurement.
{"formula": "CaLaPdZn", "space_group": "F-43m", "property": "plasma frequency and Fermi velocity", "method": {"name": "r²SCAN", "program": "The DFT code and BoltzTraP2 26.3.1", "known_error": "In our tests on 28 metals, its plasma frequencies missed the measured ones by 13% in the median and were mostly too high, most of all in the magnets Fe and FeSn, at 1.7 and 2.6 times the measured."}, "notes": ["BoltzTraP2 interpolated the bands from 195 irreducible k-points. The sums over the Fermi surface are at 300 K, without spin–orbit coupling. The plasma frequency is Drude's, unscreened. All electrons are taken to have one mean free path λ, which isn't calculated. Correlations that make electrons heavier are left out."], "values": {"plasma_frequency_eV": 4.63, "rms_fermi_velocity_1e5_m_per_s": 5.32, "resistivity_times_mean_free_path_1e-16_ohm_m2": 12.7}, "structure": {"cell": {"a": 7.285}, "sites": [["Ca", "4a", 0, 0, 0], ["La", "4b", 0.5, 0.5, 0.5], ["Pd", "4c", 0.25, 0.25, 0.25], ["Zn", "4d", 0.75, 0.75, 0.75]], "relaxed_in": "r²SCAN", "starting_structure": "a calculated one from the Alexandria database"}, "ground_state": {"method": "r²SCAN", "program": "dft", "energy_above_hull_meV_per_atom": 59, "magnetic_order": "none"}, "notes_on_the_results": {"notes": ["On their own k-mesh, these sums have 0.70 states per eV and atom at the Fermi level."]}, "run_times": {"this_property": ["r²SCAN single point with band energies, 5 runs (4 atoms, 8×8×8 k-mesh): from 12 s (bands at 195 k-points) to 36 s (bands at 320 k-points) on 4 vCPUs, summing to 97 s.", "BoltzTraP2, band interpolation and Boltzmann transport, 3 runs (4 atoms, 3 bands): from 6 s (35 irreducible k-points) to 6 s (195 irreducible k-points) on 4 vCPUs (AMD EPYC), summing to 18 s.", "Together these used 7.7 vCPU-minutes."]}}